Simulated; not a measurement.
{"formula": "FeAmI6", "space_group": "C2/m", "property": "band gap", "method": {"name": "HSE06, without phonons or spin–orbit coupling", "program": "our DFT code", "known_error": "We have no test on such magnets, and in our tests on four magnetic dioxides of actinides HSE06 missed the measured gap by 0.3 eV on average."}, "notes": ["The least direct gap is taken within one spin.", "With americium this gap may depend on the code: in our one test, of its diiodide, VASP's was 0.4 eV narrower than our DFT code's.", "HSE06 can hold up moments and open a false gap in a compound that is really a metal, as many with one d electron or a mixed valence are.", "HSE06 with spin–orbit coupling isn't set up here for magnets.", "Spin–orbit coupling, which is left out, splits a partly filled f shell, and may change this gap markedly.", "Coordinates of k are in the reciprocal axes of the conventional cell.", "The remaining notes are on the crystal's structure and ground state.", "Nearly all the compounds of Am from which the hull is built are copies of like elements' compounds, so a missing competing phase is likelier than usual.", "A partly filled 5f shell has several states in r²SCAN, and a calculation can end in one that is up to 0.1 eV per atom above the lowest, with another gap and another ranking of the magnetic orders. In our tests against measurement, r²SCAN bound trivalent americium too weakly, by about 0.8 eV for each Am atom, and tetravalent by 0.4. So it can make americium divalent where it really isn't.", "The ground state's moments on americium are the spins alone, without the orbital moments that spin–orbit coupling brings. In trivalent americium, the usual kind, the orbital moment cancels the spin, so americium may really have no moment.", "r²SCAN puts the filled 5f levels of americium too high and the empty ones too low, which can close a gap, and then makes its magnetic order unreliable.", "r²SCAN+U+rVV10 can choose the wrong magnetic order, or give one to a crystal that really has none."], "caution": "The crystal's structure or ground state is in some doubt; see the notes after the results.", "values": {"band_gap_eV": 0.92, "gap_type": "indirect", "valence_top_at": "Γ", "conduction_bottom_at": "zone-boundary point k = (0.5, 0.5, 0)", "least_direct_gap_eV": 0.98, "least_direct_gap_at": "Γ", "band_gap_with_spin_orbit_eV": null, "sizes_of_the_largest_moments_within_atomic_spheres_μB": {"Am": 5.9, "Fe": 3.97, "I": 0.14}}, "structure": {"cell": {"a": 7.189, "b": 12.552, "c": 6.899, "beta": 89.8}, "sites": [["Fe", "2a", 0, 0, 0], ["Am", "2c", 0, 0, 0.5], ["I", "4i", 0.3281, 0, 0.7693], ["I", "8j", 0.1609, 0.1651, 0.2324]], "relaxed_in": "r²SCAN+U+rVV10 (U = 2.5 eV on Fe)", "starting_structure": "a guess, made by putting other elements into another crystal's structure, with its cell estimated from like compounds, by learned potentials and a fit to DFT's volumes"}, "ground_state": {"method": "r²SCAN+U+rVV10", "program": "our DFT code", "energy_above_hull_meV_per_atom": 86, "band_gap_eV": 0.0, "band_gap_with_spin_orbit_eV": 0.0, "magnetic_order": "ferrimagnetic", "kind_of_order_is_decided_in_this_method": false}, "notes_on_the_results": {"notes": ["Both edges belong to the majority spin.", "The structure was relaxed as a metal's, since r²SCAN+U+rVV10 leaves it no gap.", "The remaining notes are on the crystal's structure and ground state.", "The crystal's structure is within 0.1 Å of space group P-31m.", "The magnetic order is undecided, since the runs disagree on how the lowest states rank.", "Against the structure on which the magnetic orders were first compared, the lowest one's relaxation strains the crystal by up to 3.5%.", "The crystal comes out as a metal with its U, which suits insulators: a U favours moments, and an order of charges or orbitals that would open a gap can be missed."]}, "run_times": {"this_property": ["Our DFT code, HSE06 single point with band energies, 2 runs (8 atoms, 60 k-points, spin-polarised): 22 min (bands at 5 k-points) and 30 min (bands at 15 k-points) on 16 vCPUs (Intel Xeon).", "Our DFT code, HSE06 single point with band energies (8 atoms, 60 k-points, bands at 15 k-points, spin-polarised): 11 min on 32 vCPUs (Intel Xeon).", "Our DFT code, PBEsol+U single point, 7 runs (8 atoms, 8 k-points, spin-polarised): 18 to 87 s each on 4 vCPUs (Intel Xeon), summing to 3.5 min.", "Our DFT code, PBEsol+U search for the lowest filling of the orbitals (8 atoms, 8 k-points, spin-polarised, light settings): 94 s on 4 vCPUs (Intel Xeon).", "Together these used 20 vCPU-hours."]}}